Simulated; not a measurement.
{"formula": "NaSrAcCl6", "space_group": "P4_2nm", "property": "Bader charges", "method": {"name": "r²SCAN+rVV10, with Bader's analysis of the density", "program": "our DFT code", "known_error": "In our tests on over 100 crystals, our DFT code's and VASP's mean charges of an element differed by 0.01 e in the median, and by about 0.3 e at most, in perchlorates, where our DFT code's match a calculation with all the electrons."}, "notes": ["A Bader charge is not an oxidation state: in a salt it's usually smaller, and in an alloy it also counts how the atoms share the space.", "Our own script averages the atoms' charges, and gives any maximum of the density on a bond between two like atoms of a non-metal or metalloid to those atoms.", "The values leave out spin–orbit coupling.", "The remaining notes are on the crystal's structure and ground state.", "The gap of a halide in r²SCAN+rVV10 is typically 25 to 35% too narrow, by our tests."], "values": {"mean_charges_e": {"Na": 0.89, "Sr": 1.64, "Ac": 2.28, "Cl": -0.8}, "mean_basin_volumes_Å3": {"Na": 9.4, "Sr": 19.0, "Ac": 24.9, "Cl": 38.3}}, "structure": {"cell": {"a": 6.617, "c": 13.168}, "sites": [["Na", "2a", 0, 0, 0], ["Sr", "2a", 0, 0, 0.3337], ["Ac", "2a", 0, 0, 0.6671], ["Cl", "4c", 0.1942, 0.1942, 0.8377], ["Cl", "4c", 0.1927, 0.1927, 0.1629], ["Cl", "4c", 0.2011, 0.2011, 0.5007]], "relaxed_in": "r²SCAN+rVV10", "starting_structure": "a calculated one from the Alexandria database"}, "ground_state": {"method": "r²SCAN+rVV10", "program": "our DFT code", "energy_above_hull_meV_per_atom": 110, "magnetic_order": "none"}, "run_times": {"this_property": ["Our DFT code, r²SCAN+rVV10 single point with Bader charges (18 atoms, 64 k-points): 98 s on 4 vCPUs (Intel Xeon)."]}}